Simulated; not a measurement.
{"formula": "CdSnSbAs", "space_group": "Cc", "property": "dielectric response", "method": {"name": "r²SCAN perturbation theory for the field, and r²SCAN+rVV10 finite displacements for the vibrations, at 0 K", "program": "dft", "known_error": "In our tests against measurements, in r²SCAN, electronic permittivities were typically 5% off (81 crystals)."}, "notes": ["HSE06, or a U, can also open a gap in a crystal that is really a metal, and an insulator's response then doesn't apply to it."], "caution": "The crystal's structure or ground state is in some doubt; see the notes after the results.", "values": {"static_permittivity": null, "electronic_permittivity": null, "ionic_permittivity": null, "refractive_index": null, "principal_refractive_indices": null, "birefringence": null, "reflectance_below_the_gap": null, "electronic_polarisability_Å3_per_formula_unit": null, "static_permittivity_tensor": null, "electronic_permittivity_tensor": null, "born_charges_e": null, "infrared_active_frequencies_cm-1": null, "permittivity_that_each_adds": null, "other_optical_frequencies_cm-1": null, "highest_polar_longitudinal_frequency_cm-1": null}, "structure": {"cell": {"a": 8.949, "b": 8.951, "c": 7.598, "beta": 125.32}, "sites": [["Cd", "4a", 0, 0.1382, 0], ["Sn", "4a", 0.0237, 0.3849, 0.5001], ["Sb", "4a", 0.1389, 0.1237, 0.7504], ["As", "4a", 0.1379, 0.3771, 0.2497]], "relaxed_in": "r²SCAN+rVV10", "starting_structure": "a calculated one from the Open Quantum Materials Database"}, "ground_state": {"method": "r²SCAN+rVV10", "program": "dft", "energy_above_hull_meV_per_atom": 9, "magnetic_order": "none"}, "notes_on_the_results": {"notes": ["No permittivity is given. In r²SCAN+rVV10 the crystal has no gap, so it screens a steady field completely.", "The crystal has no gap in r²SCAN+rVV10, and a separate run found one of 0.18 eV in HSE06. Band gap in HSE06, with spin–orbit coupling: none, or under 0.05 eV, against 0.18 eV without it.", "The remaining notes are on the crystal's structure and ground state.", "The ground state's bands, in r²SCAN+rVV10, touch or overlap only slightly, and that functional can close a real gap."]}}